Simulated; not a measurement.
{"formula": "Ra2NiCl6", "space_group": "Fm-3m", "property": "Bader charges", "method": {"name": "r²SCAN+U+rVV10 (U = 2.4 eV on Ni), with Bader's analysis of the density", "program": "our DFT code", "known_error": "In our tests on over 100 crystals, our DFT code's and VASP's mean charges of an element differed by 0.01 e in the median, and by about 0.3 e at most, in perchlorates, where our DFT code's match a calculation with all the electrons."}, "notes": ["A Bader charge is not an oxidation state: in a salt it's usually smaller, and in an alloy it also counts how the atoms share the space.", "Our own script averages the atoms' charges, and gives any maximum of the density on a bond between two like atoms of a non-metal or metalloid to those atoms.", "The values leave out spin–orbit coupling.", "The remaining notes are on the crystal's structure and ground state.", "Nearly all the compounds of Ra from which the hull is built are copies of like elements' compounds, so a missing competing phase is likelier than usual.", "In our tests on five chlorides and bromides, the gap in r²SCAN with a U was up to 1.5 eV too narrow.", "r²SCAN+U+rVV10 can choose the wrong magnetic order, or give one to a crystal that really has none."], "values": {"mean_charges_e": {"Ra": 1.67, "Ni": 1.14, "Cl": -0.75}, "mean_basin_volumes_Å3": {"Ra": 29.4, "Ni": 9.6, "Cl": 26.4}}, "structure": {"cell": {"a": 9.686}, "sites": [["Ra", "8c", 0.25, 0.25, 0.25], ["Ni", "4a", 0, 0, 0], ["Cl", "24e", 0.246, 0, 0]], "relaxed_in": "r²SCAN+U+rVV10 (U = 2.4 eV on Ni)", "starting_structure": "a guess, made by putting other elements into a known structure and scaling its cell"}, "ground_state": {"method": "r²SCAN+U+rVV10", "program": "our DFT code", "energy_above_hull_meV_per_atom": 0, "magnetic_order": "antiferromagnetic"}, "notes_on_the_results": {"notes": ["The remaining notes are on the crystal's structure and ground state.", "The crystal's relaxation began in space group P2_1/c with 18 atoms in the primitive cell, and ended within 0.03 Å of the higher symmetry of space group Fm-3m."]}, "run_times": {"this_property": ["Our DFT code, r²SCAN+U+rVV10 single point with Bader charges (18 atoms, 96 k-points, spin-polarised): 65 s on 16 vCPUs (Intel Xeon)."]}}